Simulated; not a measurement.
{"formula": "Ra2VBr6", "space_group": "P2_1/c", "property": "Bader charges", "method": {"name": "r²SCAN+U+rVV10 (U = 1 eV on V), with Bader's analysis of the density", "program": "our DFT code", "known_error": "In our tests on over 100 crystals, our DFT code's and VASP's mean charges of an element differed by 0.01 e in the median, and by about 0.3 e at most, in perchlorates, where our DFT code's match a calculation with all the electrons."}, "notes": ["A Bader charge is not an oxidation state: in a salt it's usually smaller, and in an alloy it also counts how the atoms share the space.", "Our own script averages the atoms' charges, and gives any maximum of the density on a bond between two like atoms of a non-metal or metalloid to those atoms.", "The values leave out spin–orbit coupling.", "The remaining notes are on the crystal's structure and ground state.", "Nearly all the compounds of Ra from which the hull is built are copies of like elements' compounds, so a missing competing phase is likelier than usual.", "In our tests on five chlorides and bromides, the gap in r²SCAN with a U was up to 1.5 eV too narrow.", "r²SCAN+U+rVV10 can choose the wrong magnetic order, or give one to a crystal that really has none."], "caution": "The crystal's structure or ground state is in some doubt; see the notes after the results.", "structure": {"cell": {"a": 7.05, "b": 8.118, "c": 12.434, "beta": 123.53}, "sites": [["Ra", "4e", 0.2827, 0.0924, 0.7446], ["V", "2a", 0, 0, 0], ["Br", "4e", 0.1787, 0.008, 0.2507], ["Br", "4e", 0.2139, 0.712, 0.0378], ["Br", "4e", 0.3489, 0.1763, 0.0375]], "relaxed_in": "r²SCAN+U+rVV10 (U = 1 eV on V)", "starting_structure": "a guess, made by putting other elements into another crystal's structure, with its cell estimated from like compounds, by learned potentials and a fit to DFT's volumes"}, "values": {"mean_charges_e": {"Ra": 1.61, "V": 1.34, "Br": -0.76}, "mean_basin_volumes_Å3": {"Ra": 31.1, "V": 12.2, "Br": 37.0}}, "ground_state": {"method": "r²SCAN+U+rVV10", "program": "our DFT code", "energy_above_hull_meV_per_atom": 7, "magnetic_order": "antiferromagnetic", "kind_of_order_is_decided_in_this_method": false}, "notes_on_the_results": {"notes": ["The remaining notes are on the crystal's structure and ground state.", "The magnetic order is undecided, since the lowest states are too close to rank with confidence. The spins lie 7.1 Å or more apart and hardly couple, so they would be paramagnetic at all but the lowest temperatures.", "The gap depends on the order: in r²SCAN+U+rVV10 and on the same k-points, another state, with a net moment of 3.0 μB per formula unit, has a gap that is 0.13 eV narrower."]}, "run_times": {"this_property": ["Our DFT code, r²SCAN+U+rVV10 single point with Bader charges (18 atoms, 72 k-points, spin-polarised): 3.0 min on 16 vCPUs (Intel Xeon)."]}}